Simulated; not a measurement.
{"formula": "C36H26Cl2N2O8", "space_group": "P-1", "property": "electric field gradients and quadrupole couplings", "method": {"name": "r²SCAN+rVV10", "program": "dft", "known_error": "In our tests on 74 crystals, 83 quadrupole couplings of various elements lay typically 10% from the measured ones, and within 25% four times in five, though small ones can be far off."}, "notes": ["The gradients are for atoms at rest. Vzz is the tensor's principal value of largest size. A coupling is the size of eQVzz/h, for the isotope's tabulated quadrupole moment Q (Stone, IAEA, INDC(NDS)-0833, 2021). A site's number counts its element's sites in the structure's order.", "Our tests had no ²H, and no ¹⁴N in a molecule. Where water or a CH₃, NH₃ or NH₄ group turns, a measured coupling is an average, and can be far smaller.", "The remaining notes are on the crystal's structure and ground state.", "In a crystal of molecules, the gap in r²SCAN+rVV10 was typically 35 to 45% narrower than by G₀W₀ in our tests."], "caution": "Some of these results are doubtful; see the notes after them.", "values": {"sites": {"C1": {"Vzz_1e21_V_per_m2": -3.39, "asymmetry": 0.92}, "C2": {"Vzz_1e21_V_per_m2": 2.73, "asymmetry": 0.09}, "C3": {"Vzz_1e21_V_per_m2": 2.66, "asymmetry": 0.31}, "C4": {"Vzz_1e21_V_per_m2": 3.57, "asymmetry": 0.18}, "C5": {"Vzz_1e21_V_per_m2": 3.51, "asymmetry": 0.16}, "C6": {"Vzz_1e21_V_per_m2": 3.87, "asymmetry": 0.1}, "C7": {"Vzz_1e21_V_per_m2": 2.47, "asymmetry": 0.46}, "C8": {"Vzz_1e21_V_per_m2": -3.41, "asymmetry": 0.84}, "C9": {"Vzz_1e21_V_per_m2": 2.23, "asymmetry": 0.63}, "C10": {"Vzz_1e21_V_per_m2": 2.72, "asymmetry": 0.17}, "C11": {"Vzz_1e21_V_per_m2": 2.42, "asymmetry": 0.16}, "C12": {"Vzz_1e21_V_per_m2": 3.57, "asymmetry": 0.33}, "C13": {"Vzz_1e21_V_per_m2": -3.69, "asymmetry": 0.65}, "C14": {"Vzz_1e21_V_per_m2": 2.64, "asymmetry": 0.33}, "C15": {"Vzz_1e21_V_per_m2": 3.45, "asymmetry": 0.64}, "C16": {"Vzz_1e21_V_per_m2": 2.93, "asymmetry": 0.31}, "C17": {"Vzz_1e21_V_per_m2": 2.94, "asymmetry": 0.2}, "C18": {"Vzz_1e21_V_per_m2": 3.26, "asymmetry": 0.09}, "H1": {"Vzz_1e21_V_per_m2": 2.83, "asymmetry": 0.07, "isotope": "2H", "quadrupole_coupling_size_MHz": 0.195, "highest_NQR_line_MHz": 0.15}, "H2": {"Vzz_1e21_V_per_m2": 1.59, "asymmetry": 0.25, "isotope": "2H", "quadrupole_coupling_size_MHz": 0.11, "highest_NQR_line_MHz": 0.089}, "H3": {"Vzz_1e21_V_per_m2": 2.82, "asymmetry": 0.08, "isotope": "2H", "quadrupole_coupling_size_MHz": 0.195, "highest_NQR_line_MHz": 0.15}, "H4": {"Vzz_1e21_V_per_m2": 2.81, "asymmetry": 0.09, "isotope": "2H", "quadrupole_coupling_size_MHz": 0.194, "highest_NQR_line_MHz": 0.15}, "H5": {"Vzz_1e21_V_per_m2": 2.84, "asymmetry": 0.08, "isotope": "2H", "quadrupole_coupling_size_MHz": 0.196, "highest_NQR_line_MHz": 0.151}, "H6": {"Vzz_1e21_V_per_m2": 2.85, "asymmetry": 0.05, "isotope": "2H", "quadrupole_coupling_size_MHz": 0.197, "highest_NQR_line_MHz": 0.15}, "H7": {"Vzz_1e21_V_per_m2": 2.74, "asymmetry": 0.07, "isotope": "2H", "quadrupole_coupling_size_MHz": 0.189, "highest_NQR_line_MHz": 0.145}, "H8": {"Vzz_1e21_V_per_m2": 1.3, "asymmetry": 0.34, "isotope": "2H", "quadrupole_coupling_size_MHz": 0.09, "highest_NQR_line_MHz": 0.075}, "H9": {"Vzz_1e21_V_per_m2": 2.8, "asymmetry": 0.08, "isotope": "2H", "quadrupole_coupling_size_MHz": 0.193, "highest_NQR_line_MHz": 0.149}, "H10": {"Vzz_1e21_V_per_m2": 2.74, "asymmetry": 0.08, "isotope": "2H", "quadrupole_coupling_size_MHz": 0.189, "highest_NQR_line_MHz": 0.146}, "H11": {"Vzz_1e21_V_per_m2": 2.76, "asymmetry": 0.06, "isotope": "2H", "quadrupole_coupling_size_MHz": 0.191, "highest_NQR_line_MHz": 0.146}, "H12": {"Vzz_1e21_V_per_m2": 2.92, "asymmetry": 0.08, "isotope": "2H", "quadrupole_coupling_size_MHz": 0.202, "highest_NQR_line_MHz": 0.156}, "H13": {"Vzz_1e21_V_per_m2": 2.75, "asymmetry": 0.07, "isotope": "2H", "quadrupole_coupling_size_MHz": 0.19, "highest_NQR_line_MHz": 0.146}, "O1": {"Vzz_1e21_V_per_m2": -12.2, "asymmetry": 0.58, "isotope": "17O", "quadrupole_coupling_size_MHz": 7.54, "highest_NQR_line_MHz": 2.14}, "O2": {"Vzz_1e21_V_per_m2": -11.3, "asymmetry": 0.74, "isotope": "17O", "quadrupole_coupling_size_MHz": 6.99, "highest_NQR_line_MHz": 1.93}, "O3": {"Vzz_1e21_V_per_m2": 11.6, "asymmetry": 0.41, "isotope": "17O", "quadrupole_coupling_size_MHz": 7.17, "highest_NQR_line_MHz": 2.09}, "O4": {"Vzz_1e21_V_per_m2": -14.9, "asymmetry": 0.13, "isotope": "17O", "quadrupole_coupling_size_MHz": 9.2, "highest_NQR_line_MHz": 2.75}, "N": {"Vzz_1e21_V_per_m2": 2.47, "asymmetry": 0.67, "isotope": "14N", "quadrupole_coupling_size_MHz": 1.22, "highest_NQR_line_MHz": 1.12}, "Cl": {"Vzz_1e21_V_per_m2": 34.5, "asymmetry": 0.15, "Vzz_axis": "towards a neighbouring C", "isotope": "35Cl", "quadrupole_coupling_size_MHz": 68.2, "highest_NQR_line_MHz": 34.2}}}, "structure": {"cell": {"a": 7.457, "b": 10.586, "c": 11.125, "alpha": 115.91, "beta": 91.58, "gamma": 110.35}, "sites": [["C", "2i", 0.0539, 0.068, 0.3041], ["C", "2i", -0.0055, 0.8644, 0.7657], ["C", "2i", 0.0508, 0.4351, 0.5761], ["C", "2i", 0.0804, 0.3539, 0.6531], ["C", "2i", 0.1424, 0.6109, 0.4844], ["C", "2i", 0.1382, 0.9541, 0.8875], ["C", "2i", 0.1982, 0.5498, 0.5601], ["C", "2i", 0.1721, 0.1741, 0.8604], ["C", "2i", 0.19, 0.8805, 0.9578], ["C", "2i", 0.2239, 0.1135, 0.9356], ["C", "2i", 0.2822, 0.731, 0.1153], ["C", "2i", 0.3136, 0.956, 0.0806], ["C", "2i", 0.3421, 0.6783, 0.1961], ["C", "2i", 0.3658, 0.8887, 0.1576], ["C", "2i", 0.4155, 0.6178, 0.6171], ["C", "2i", 0.4851, 0.7743, 0.3163], ["C", "2i", 0.5058, 0.9867, 0.2806], ["C", "2i", 0.4334, 0.0696, 0.6419], ["H", "2i", 0.0818, 0.2583, 0.2742], ["H", "2i", 0.0034, 0.1366, 0.688], ["H", "2i", 0.1657, 0.1325, 0.3968], ["H", "2i", 0.1207, 0.756, 0.9054], ["H", "2i", 0.1718, 0.6504, 0.0219], ["H", "2i", 0.255, 0.6986, 0.4716], ["H", "2i", 0.2356, 0.2943, 0.888], ["H", "2i", 0.3617, 0.5489, 0.7544], ["H", "2i", 0.333, 0.1905, 0.03], ["H", "2i", 0.3823, 0.0804, 0.131], ["H", "2i", 0.3213, -0.0087, 0.5491], ["H", "2i", 0.4314, 0.8916, 0.6861], ["H", "2i", 0.5281, 0.7271, 0.3754], ["O", "2i", -0.0364, 0.2168, 0.607], ["O", "2i", 0.2146, 0.427, 0.7599], ["O", "2i", 0.4743, 0.6244, 0.7326], ["O", "2i", 0.5316, 0.6747, 0.5612], ["N", "2i", 0.0366, 0.0834, 0.7431], ["Cl", "2i", 0.2326, 0.4842, 0.1477]], "relaxed_in": "r²SCAN+rVV10", "starting_structure": "a measured one from the Crystallography Open Database"}, "ground_state": {"method": "r²SCAN+rVV10", "program": "dft", "energy_above_hull_meV_per_atom": 240, "magnetic_order": "none"}, "notes_on_the_results": {"notes": ["By Löwdin's projections, Cl's p orbital along the axis of Vzz holds 1.28 electrons, and the two across it 1.94 each on average. These counts move charge from anions to cations, so they compare only between sites with like neighbours, and to about 0.03 electron. In our tests such counts followed large changes of a gradient, but not always those of about 10%.", "Where the asymmetry is near 1, Vzz's sign and axis say little.", "The remaining notes are on the crystal's structure and ground state.", "The crystal's relaxation moved far from the starting structure.", "Its volume ends 6% smaller than in the measured structure from which it began. The calculation leaves out thermal and zero-point expansion."]}, "run_times": {"this_property": ["r²SCAN+rVV10 single point with electric field gradients (74 atoms, 64 k-points): 55 s on 16 vCPUs (Intel Xeon).", "r²SCAN+rVV10 single point (74 atoms, 64 k-points): 2.7 min on 16 vCPUs (Intel Xeon).", "Together these used 58 vCPU-minutes."]}}